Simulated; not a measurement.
{"material": "amorphous SiO₂/largely crystalline HfO₂ with an oxide layer of Ga, at 3.6×10¹⁴ cations/cm²", "family": "thinner and thicker dipole layers between amorphous silica and largely crystalline hafnia", "design": {"dopant": "Ga", "codopant": null, "share": 50, "cations": 4}, "added_cations_1e14_per_cm2": {"Ga": 3.63}, "method": "Learned potentials made this structure. NEP89 quenched the two films, and PET-MAD relaxed them, and then, with every mass set to 25 u, melted the middle of the stack at 5000 K, held it at 3200 K for 4.5 ps, cooled it to 1400 K in 9 ps and then to 100 K, and relaxed it. r²SCAN at 500 eV (PAW, Γ point, dipole correction) then relaxed it for up to 12 steps, towards 0.12 eV/Å. Atoms tagged 0 stayed where the potentials put them, and those tagged 2 moved as one body. The undoped stacks' and crystalline oxides' values were calculated beforehand in the DFT code, with the same PAW files. A threshold shift is the vacuum step of a blank, which is the same stack with a layer of HfO₂, less this stack's. The blank's layer has as many cations as this one. What HSE06 adds to the blank is taken from a blank with eight. No cell was tested for whether bonds still join the silica to the hafnia.", "check_against_measurements": "At this dose the method failed its check. With La, Al and Y, mean shifts from the blank were 0.165 V off, where predicting no shift gives 0.166, though the three came out in the measured order. From the stack with no layer, which wasn't the check's zero, they were 0.05 V off. The measured values were interpolated or scaled from other doses, and the other elements and quantities are unchecked at this one. No measured shift was compared for Ga.", "limits": "There is no silicon channel, gate metal or fixed charge, and the layer was put at the interface by hand. The potentials have no explicit long-range electrostatics. PET-MAD's energies favour large dipoles more than r²SCAN's do, so it probably exaggerates differences between layers. The slab's free faces can set its gap. The melt's height is fixed by an assumed volume for each oxide, which the added thickness mostly repeats.", "note": "This is one small glass. Its step scatters from glass to glass by 0.6 to 1.2 V, depending on the layer, so only the mean of many is a prediction. A state's shares are as the DFT code divides it among the atoms, and another division would give other shares.", "zero_of_the_shifts": "The blank only adds HfO₂ to HfO₂, which should shift nothing, yet its vacuum step lies 0.21 ± 0.05 V from that of the stack with no layer, for an unknown cause. So the zero of these shifts is unsure by about that much, and those from the blank were mostly more negative than the measured ones.", "threshold_shift_of_all_cells_V": {"mean": 0.1, "standard_error": 0.074, "cells": 126, "mean_from_the_stack_with_no_layer": 0.311}, "r2SCAN": {"vacuum_step_hafnia_less_silica_eV": -1.97, "slab_gap_eV": 3.831, "highest_filled_state_shares": {"Si": 0.01, "O": 0.93, "Hf": 0.03, "Ga": 0.04}, "lowest_empty_state_shares": {"Si": 0.0, "O": 0.39, "Hf": 0.61, "Ga": 0.0}, "threshold_shift_V": 0.569, "largest_force_left_eV_per_angstrom": 0.098, "dopants": {"Ga": {"effective_coordination_number": 3.94, "oxygen_bond_angstrom": 1.846, "share_of_its_oxygens_on_Si": 0.46, "share_of_its_oxygens_on_Hf": 0.62}}, "Si_O_Si_bridges": 43, "oxygens_on_one_Si": 10, "O_O_bonds": 0}, "structure_from_the_learned_potentials": {"cell_angstrom": [10.5, 10.5, 28.0], "elements": "Si O O Si Si Si Si O O Si Si O Si O O O O O O Si O O Si O O O O Si O Si O Si O O O O O O Si O O O Si O Si O Si Si O Si O Si Si O O Si O O O O O O O Si O Si O O O O O O O O O Hf Hf Hf O O O Hf O Hf O Hf O Hf Hf Hf O O O Hf O O Hf Hf O O Hf Hf O O O Hf O O Hf O O Hf O O O O O Hf Hf O O Hf O O Hf O O Hf Hf O O O O O O O O O O O Hf O O O O Ga Ga O O Ga O O Ga O", "tags": "0001100000110101011101100110010111110111010011111000110111100100101010101212122222122221221121121121212111221112112121221122122221112112112111221111111111", "positions_angstrom": [[0.76, 0.581, 6.107], [4.452, 4.374, 8.273], [8.65, 3.185, 6.996], [3.598, 3.379, 12.404], [9.762, 5.305, 10.522], [4.683, 7.5, 6.807], [5.706, 1.906, 6.2], [0.191, 9.733, 6.814], [2.17, 0.05, 5.455], [8.631, 1.666, 6.407], [7.011, 6.68, 11.009], [4.499, 7.675, 10.563], [9.533, 9.768, 7.956], [0.197, 5.502, 14.226], [4.379, 6.017, 6.194], [0.143, 4.548, 11.672], [1.183, 1.844, 7.032], [1.641, 0.319, 11.044], [8.45, 5.931, 11.246], [8.575, 0.974, 12.933], [5.341, 3.475, 5.935], [5.622, 9.985, 9.506], [6.394, 2.857, 13.937], [3.704, 10.429, 7.71], [3.813, 7.754, 8.162], [3.342, 8.229, 15.279], [0.037, 6.662, 10.063], [9.352, 4.511, 7.6], [2.787, 3.875, 6.296], [1.066, 5.224, 12.861], [4.206, 8.718, 5.816], [3.95, 6.79, 15.555], [10.215, 10.031, 9.392], [6.79, 4.265, 14.741], [9.647, 0.941, 14.166], [7.713, 6.893, 13.766], [7.197, 1.58, 5.657], [6.667, 8.304, 11.466], [3.273, 4.291, 9.412], [5.996, 5.75, 11.823], [8.646, 0.603, 7.65], [3.767, 3.825, 10.857], [1.56, 3.396, 7.244], [2.054, 3.38, 8.789], [3.273, 7.334, 9.597], [2.408, 4.295, 13.084], [0.879, 7.614, 11.072], [3.2, 0.682, 11.286], [2.04, 8.23, 10.122], [7.62, 7.162, 7.955], [9.89, 1.242, 5.414], [4.726, 0.668, 8.74], [5.307, 9.052, 10.83], [3.16, 1.818, 12.429], [8.622, 8.436, 7.952], [0.091, 10.337, 10.934], [6.981, 6.78, 9.385], [3.834, 1.318, 9.91], [5.066, 3.379, 13.109], [9.582, 4.357, 9.196], [0.354, 4.46, 6.965], [0.035, 8.868, 11.679], [4.675, 0.869, 5.48], [4.265, 4.461, 6.649], [9.519, 0.871, 11.576], [3.661, 10.243, 6.085], [2.763, 5.813, 9.617], [8.454, 5.859, 7.371], [1.463, 6.712, 12.29], [5.608, 1.663, 7.817], [7.634, 2.338, 12.987], [6.298, 7.531, 7.068], [2.06, 0.076, 16.743], [6.544, 1.543, 22.584], [7.644, 5.116, 18.701], [5.106, 1.542, 21.058], [5.86, 1.604, 16.925], [10.362, 5.038, 21.054], [6.218, 10.291, 20.771], [8.989, 5.036, 22.522], [3.692, 6.798, 20.578], [10.356, 1.542, 21.055], [0.488, 8.508, 15.115], [5.104, 8.543, 21.064], [3.69, 10.295, 20.576], [7.691, 10.29, 22.156], [8.95, 3.282, 20.57], [3.619, 6.733, 18.465], [7.694, 6.79, 22.156], [7.695, 3.287, 22.154], [4.681, 10.384, 16.967], [2.43, 8.378, 18.028], [3.733, 8.547, 22.536], [8.944, 6.745, 18.352], [10.211, 5.033, 18.91], [8.944, 6.792, 20.571], [3.358, 10.269, 18.443], [8.882, 10.056, 18.453], [1.292, 8.542, 22.583], [2.35, 5.077, 18.775], [2.441, 6.792, 22.16], [8.903, 3.435, 18.496], [6.227, 3.29, 20.763], [9.881, 1.554, 18.917], [5.924, 8.711, 15.148], [3.564, 3.308, 18.459], [0.978, 3.29, 20.763], [6.55, 5.038, 22.584], [9.388, 6.854, 15.088], [7.664, 8.314, 18.208], [5.09, 6.808, 16.881], [2.443, 3.29, 22.157], [7.966, 6.163, 16.458], [2.248, 1.52, 18.85], [0.97, 6.792, 20.77], [4.821, 8.549, 18.894], [0.968, 10.293, 20.77], [1.109, 4.942, 17.202], [2.439, 10.293, 22.16], [8.985, 8.542, 22.526], [9.971, 0.154, 16.877], [6.048, 8.862, 17.053], [3.734, 1.542, 22.532], [3.7, 3.288, 20.574], [6.398, 4.884, 17.107], [6.219, 6.793, 20.772], [1.298, 5.039, 22.583], [10.355, 8.543, 21.056], [5.11, 5.039, 21.059], [10.223, 3.362, 16.982], [10.405, 6.571, 16.877], [10.07, 8.495, 18.945], [8.941, 10.293, 20.569], [4.941, 5.052, 18.855], [4.832, 1.618, 18.869], [6.545, 8.541, 22.586], [2.189, 3.19, 16.918], [7.577, 10.22, 12.982], [1.292, 1.545, 22.584], [7.182, 0.154, 17.511], [0.9, 1.616, 17.369], [4.881, 3.444, 16.9], [3.738, 5.041, 22.528], [8.984, 1.537, 22.529], [4.263, 9.986, 11.706], [1.907, 8.779, 16.218], [7.211, 8.732, 13.899], [2.786, 6.025, 16.479], [8.538, 8.739, 15.278], [6.253, 5.696, 13.618], [6.045, 1.688, 14.982], [4.63, 5.994, 14.392], [9.858, 9.98, 15.159], [7.351, 3.004, 17.333]]}, "structure_after_r2SCAN": {"cell_angstrom": [10.5, 10.5, 28.0], "elements": "Si O O Si Si Si Si O O Si Si O Si O O O O O O Si O O Si O O O O Si O Si O Si O O O O O O Si O O O Si O Si O Si Si O Si O Si Si O O Si O O O O O O O Si O Si O O O O O O O O O Hf Hf Hf O O O Hf O Hf O Hf O Hf Hf Hf O O O Hf O O Hf Hf O O Hf Hf O O O Hf O O Hf O O Hf O O O O O Hf Hf O O Hf O O Hf O O Hf Hf O O O O O O O O O O O Hf O O O O Ga Ga O O Ga O O Ga O", "tags": "0001100000110101011101100110010111110111010011111000110111100100101010101212122222122221221121121121212111221112112121221122122221112112112111221111111111", "positions_angstrom": [[0.76, 0.581, 6.107], [4.452, 4.374, 8.273], [8.65, 3.185, 6.996], [3.634, 3.406, 12.369], [9.8, 5.322, 10.493], [4.683, 7.5, 6.807], [5.706, 1.906, 6.2], [0.191, 9.733, 6.814], [2.17, 0.05, 5.455], [8.631, 1.666, 6.407], [7.047, 6.686, 10.982], [4.506, 7.68, 10.572], [9.533, 9.768, 7.956], [0.293, 5.507, 14.221], [4.379, 6.017, 6.194], [0.174, 4.574, 11.654], [1.183, 1.844, 7.032], [1.68, 0.324, 11.046], [8.492, 5.96, 11.2], [8.629, 1.082, 12.788], [5.341, 3.475, 5.935], [5.622, 9.98, 9.506], [6.474, 2.909, 13.786], [3.704, 10.429, 7.71], [3.813, 7.754, 8.162], [3.321, 8.245, 14.932], [0.065, 6.68, 10.029], [9.352, 4.511, 7.6], [2.787, 3.875, 6.296], [1.114, 5.244, 12.825], [4.206, 8.718, 5.816], [4.016, 6.868, 15.302], [10.261, 10.022, 9.362], [6.879, 4.298, 14.62], [9.662, 1.061, 14.051], [7.822, 6.925, 13.6], [7.197, 1.58, 5.657], [6.663, 8.313, 11.504], [3.27, 4.301, 9.396], [6.039, 5.72, 11.739], [8.646, 0.603, 7.65], [3.789, 3.829, 10.824], [1.56, 3.396, 7.244], [2.054, 3.38, 8.789], [3.282, 7.338, 9.596], [2.455, 4.329, 13.046], [0.892, 7.643, 11.04], [3.228, 0.704, 11.292], [2.062, 8.257, 10.109], [7.62, 7.162, 7.955], [9.89, 1.242, 5.414], [4.726, 0.668, 8.74], [5.296, 9.064, 10.831], [3.188, 1.847, 12.429], [8.622, 8.436, 7.952], [0.136, 10.362, 10.888], [6.973, 6.833, 9.383], [3.851, 1.329, 9.912], [5.117, 3.412, 13.027], [9.582, 4.357, 9.196], [0.354, 4.46, 6.965], [0.037, 8.896, 11.646], [4.675, 0.869, 5.48], [4.265, 4.461, 6.649], [9.59, 0.953, 11.462], [3.661, 10.243, 6.085], [2.76, 5.821, 9.619], [8.454, 5.859, 7.371], [1.472, 6.742, 12.261], [5.608, 1.663, 7.817], [7.698, 2.446, 12.796], [6.298, 7.531, 7.068], [2.209, 0.138, 16.46], [6.668, 1.58, 22.336], [7.767, 5.135, 18.494], [5.23, 1.579, 20.81], [5.996, 1.625, 16.73], [10.485, 5.074, 20.806], [6.342, 10.328, 20.523], [9.113, 5.073, 22.274], [3.816, 6.834, 20.331], [10.48, 1.578, 20.807], [0.463, 8.581, 14.885], [5.227, 8.58, 20.816], [3.814, 10.332, 20.328], [7.815, 10.327, 21.908], [9.074, 3.319, 20.323], [3.707, 6.79, 18.208], [7.818, 6.827, 21.908], [7.818, 3.324, 21.906], [4.842, 10.387, 16.696], [2.55, 8.438, 17.733], [3.857, 8.584, 22.288], [9.032, 6.786, 18.153], [10.334, 5.061, 18.664], [9.068, 6.829, 20.323], [3.517, 10.296, 18.167], [9.005, 10.085, 18.231], [1.416, 8.579, 22.335], [2.455, 5.121, 18.5], [2.565, 6.829, 21.912], [9.04, 3.464, 18.251], [6.351, 3.327, 20.515], [10.028, 1.598, 18.678], [5.917, 8.663, 14.846], [3.65, 3.356, 18.203], [1.102, 3.326, 20.515], [6.674, 5.075, 22.336], [9.448, 6.954, 14.928], [7.773, 8.364, 18.032], [5.148, 6.898, 16.63], [2.567, 3.326, 21.909], [8.008, 6.257, 16.278], [2.382, 1.559, 18.58], [1.094, 6.828, 20.522], [4.947, 8.599, 18.638], [1.092, 10.33, 20.522], [1.192, 4.998, 16.908], [2.563, 10.33, 21.912], [9.109, 8.579, 22.278], [10.119, 0.167, 16.677], [6.228, 8.877, 16.746], [3.858, 1.579, 22.284], [3.823, 3.325, 20.327], [6.492, 4.909, 16.926], [6.343, 6.83, 20.524], [1.421, 5.076, 22.335], [10.479, 8.579, 20.808], [5.234, 5.076, 20.811], [10.323, 3.398, 16.719], [10.476, 6.647, 16.688], [10.194, 8.531, 18.715], [9.064, 10.329, 20.321], [5.058, 5.113, 18.603], [4.951, 1.633, 18.626], [6.669, 8.578, 22.338], [2.294, 3.248, 16.66], [7.662, 10.307, 12.836], [1.416, 1.582, 22.337], [7.334, 0.187, 17.251], [1.036, 1.658, 17.105], [4.984, 3.461, 16.68], [3.862, 5.078, 22.28], [9.108, 1.574, 22.281], [4.281, 10.004, 11.721], [1.958, 8.865, 15.92], [7.228, 8.763, 13.631], [2.872, 6.088, 16.237], [8.47, 8.825, 15.197], [6.348, 5.735, 13.519], [6.18, 1.699, 14.79], [4.695, 6.0, 14.191], [9.81, 10.049, 14.977], [7.449, 3.038, 17.152]]}, "run_times": ["melt and quench of 2 cells with the learned potential PET-MAD, 64 runs (154 atoms): 1,950 to 4,652 s each on 4 vCPUs (AMD EPYC, Intel Xeon).", "r²SCAN relaxation, 128 runs (154 atoms): 86 to 663 s each on 16 vCPUs (AMD EPYC, Intel Xeon).", "HSE06 single point, 4 runs (154 atoms): 330 to 685 s each on 16 vCPUs (AMD EPYC, Intel Xeon)."]}